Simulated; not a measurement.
{"formula": "Ba2VSi2O8", "space_group": "P4bm", "property": "lattice thermal conductivity", "of": {"temperature_K": 300}, "method": {"name": "harmonic phonons by finite displacements in r²SCAN+U", "program": "Our DFT code for the forces and phonopy 4.13 for the interpolation, with our own scripts for the force constants and sums", "known_error": "In our tests of r²SCAN, 11 of 136 crystals with a measured structure had an imaginary mode, and in 7 crystals whose lowest mode was at 20i to 73i cm⁻¹, VASP's lay within 9 cm⁻¹ of it."}, "notes": ["Wavevectors q are in the reciprocal axes of the conventional cell.", "The remaining notes are on the crystal's structure and ground state.", "r²SCAN+U can choose the wrong magnetic order, or give one to a crystal that really has none.", "A U can give moments to a compound with one d electron that really has none, as it does the metal SrVO₃, and VO₂, whose ions really pair."], "caution": "The crystal's structure or ground state is in some doubt; see the notes after the results.", "structure": {"cell": {"a": 8.506, "c": 5.229}, "sites": [["Ba", "4c", 0.1717, 0.6717, 0], ["V", "2a", 0, 0, 0.461], ["Si", "4c", 0.3704, 0.8704, 0.4778], ["O", "2a", 0, 0, 0.7722], ["O", "2b", 0.5, 0, 0.3656], ["O", "4c", 0.3714, 0.8714, 0.7826], ["O", "8d", 0.0775, 0.2055, 0.3456]], "relaxed_in": "r²SCAN+U (U = 1 eV on V)", "starting_structure": "a measured one from the Crystallography Open Database"}, "values": {"conductivity_W_per_m_K": null}, "ground_state": {"method": "r²SCAN+U", "program": "our DFT code", "energy_above_hull_meV_per_atom": 0, "magnetic_order": "antiferromagnetic", "kind_of_order_is_decided_in_this_method": false}, "notes_on_the_results": {"notes": ["No conductivity was calculated, since the Boltzmann equation needs every phonon to be real.", "There are imaginary modes at 1 of the 7 wavevectors that were calculated. The lowest calculated mode is 27i cm⁻¹ at q = (1/4, 1/4, 1/2). It has 65% of its kinetic energy on O and 21% on Ba, and moves the atoms mostly perpendicular to c. O moves furthest. So the crystal would distort at 0 K, unless zero-point motion prevents it. Heat can make such a structure stable, which harmonic phonons can't show.", "The remaining notes are on the crystal's structure and ground state.", "The magnetic order is undecided, since the lowest states are too close to rank with confidence.", "The gap depends on the order: in r²SCAN+U and on the same k-points, another state, with a net moment of 1.0 μB per formula unit, has a gap that is 0.10 eV narrower."]}, "run_times": {"this_property": ["Our DFT code, r²SCAN+U single point, 124 runs (spin-polarised): from 23 s (26 atoms, 64 k-points) to 5.4 min (104 atoms, 3×3×3 k-mesh) on 16 vCPUs (AMD EPYC), summing to 3.5 h.", "Our DFT code, PBEsol+U single point, 2 runs (26 atoms, 24 k-points, spin-polarised): 19 to 22 s each on 4 vCPUs (AMD EPYC).", "Our DFT code, PBEsol+U single point (26 atoms, 90 k-points, spin-polarised): 17 s on 16 vCPUs (AMD EPYC).", "Our DFT code, PBEsol+U search for the lowest filling of the orbitals (26 atoms, 8 k-points, spin-polarised, light settings): 9 s on 4 vCPUs (AMD EPYC).", "Our DFT code, PBEsol+U relaxation (26 atoms, 24 k-points, spin-polarised, 6 steps): 17 s on 16 vCPUs (AMD EPYC).", "Our DFT code, PBEsol+U single point with band energies, 2 runs (26 atoms, 90 k-points, spin-polarised): 23 s (bands at 14 k-points) and 32 s (bands at 43 k-points) on 16 vCPUs (AMD EPYC).", "Our DFT code, PBEsol+U DFPT permittivity and Born charges with their ground state (26 atoms, 54 k-points, 96-point k-mesh for the field's response in a reduced basis, spin-polarised): 4.6 min on 16 vCPUs (AMD EPYC).", "phonopy, phonon spectrum and thermal properties from given force constants (26 atoms): 9 s on 4 vCPUs (Intel Xeon).", "phonopy, phonon density of states from given force constants (26 atoms): 2 s on 4 vCPUs (Intel Xeon).", "Together these used 58 vCPU-hours."]}}